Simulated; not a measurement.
{"formula": "Co3Ni", "space_group": "Pmm2", "property": "relaxed structure and formation energy", "method": {"name": "r²SCAN", "program": "dft", "known_error": "On magnetic metals in our tests, it missed measured formation enthalpies by 0.08 eV per atom and volumes by 2% on average. Its competing phases and elements may have used any of our builds. Put on one zero, their energies agreed within 0.13 meV per atom in nine of ten, but about one magnetic run in fifty ended in another state."}, "notes": ["A learned potential took the relaxation's first steps, and DFT finished it. No distortion of lower symmetry was looked for, except any that an order of spins or orbitals brings, so the crystal may be unstable against one.", "The hull is built from a list of measured and predicted phases of these elements, in the same method. Most of those were relaxed by a learned potential and then loosely by DFT, which in a few left the potential's cell as it was.", "In our tests the cohesive energies of 22 transition metals missed by 0.4 eV per atom on average, and a compound carries its elements' errors in proportion.", "The states at the Fermi level are averaged over about 0.1 eV.", "A label such as Co1 counts that element's sites, in the structure's order.", "The formation energy is relative to ferromagnetic fcc Co (lower in r²SCAN than its usual form) and ferromagnetic fcc Ni.", "r²SCAN puts the magnetic metals Cr, Fe and Co too low in energy beside many of their compounds, so one that has been made can seem unstable, most of all where that element is among its competing phases. In our tests, the formation energies of CoSb, Co₂P, Zr₂Co, HfCo₂, FeGe, FeSi and Cr₃Si lay about 0.1 to 0.2 eV per atom above measured ones, but those of Pt's alloys with Cr or Fe (CrPt₃, FePt, FePt₃ and Fe₃Pt) lay about as far below.", "r²SCAN can give a metal moments that are too large, or that the real one lacks, and can choose the wrong order."], "caution": "Some of these results are doubtful; see the notes after them.", "structure": {"cell": {"a": 2.459, "b": 4.004, "c": 4.307}, "sites": [["Co", "1a", 0, 0, 0], ["Co", "1b", 0, 0.5, 0.328], ["Co", "1c", 0.5, 0, 0.5003], ["Ni", "1d", 0.5, 0.5, 0.8305]], "relaxed_in": "r²SCAN", "before_relaxation": {"source": "a calculated one from the Alexandria database", "space_group": "Pmm2", "cell": {"a": 2.473, "b": 4.032, "c": 4.349}, "sites": [["Co", "1a", 0, 0, 0], ["Co", "1b", 0, 0.5, 0.3279], ["Co", "1c", 0.5, 0, 0.5007], ["Ni", "1d", 0.5, 0.5, 0.8301]]}}, "values": {"formation_energy_eV_per_atom": 0.0, "energy_above_hull_meV_per_atom": 22, "cohesive_energy_eV_per_atom": 4.71, "band_gap_eV": 0.0, "states_at_fermi_level_per_eV_per_atom": 0.79, "unenhanced_sommerfeld_coefficient_mJ_per_K2_per_mol_of_atoms": 1.87, "density_g_per_cm3": 9.22, "volume_Å3_per_atom": 10.6, "magnetic_order": "ferromagnetic", "kind_of_order_is_decided_in_this_method": true, "net_moment_μB_per_formula_unit": 6.05, "dimensions_of_bonding": 3, "is_polar": true, "nearest_neighbours_Å": {"Co–Co": 2.45, "Co–Ni": 2.46}, "neighbours": {"Co1": "8 Co (2 at 2.45, 2 at 2.46 and 4 at 2.48 Å) and 4 Ni at 2.46 Å [anticuboctahedron]", "Co2": "8 Co (2 at 2.45 and 6 at 2.46 Å) and 4 Ni (2 at 2.47 and 2 at 2.49 Å) [anticuboctahedron]", "Co3": "2 Ni at 2.46 Å and 10 Co (6 at 2.46 and 4 at 2.48 Å) [anticuboctahedron]", "Ni": "10 Co (6 at 2.46, 2 at 2.47 and 2 at 2.49 Å) and 2 Ni at 2.46 Å [anticuboctahedron]"}, "lowest_mixture_of_other_formulas": [{"formula": "CoNi", "space_group": "Pmma", "share_of_atoms": 0.5, "formation_energy_eV_per_atom": -0.024, "structure_is_from": "our own calculations"}, {"formula": "Co", "share_of_atoms": 0.5}], "energy_above_that_mixture_meV_per_atom": 13}, "notes_on_the_results": {"notes": ["The crystal lies 22 meV per atom above another structure of this formula, one from the Materials Project in space group P6_3/mmc. That structure has a formation energy of −0.021 eV per atom and 10.6 Å³ per atom, and is listed with 8 atoms in its primitive cell. On its own mesh of k-points, that structure's gap is zero in r²SCAN."]}, "run_times": {"relaxation_and_ground_state": ["The learned potential PET-OMat, first guess at the structure, which DFT may not use (4 atoms): 7 s on 4 vCPUs (AMD EPYC).", "r²SCAN single point, 20 runs: from 10 s (4 atoms, 224 k-points, spin-polarised) to 66 s (8 atoms, 504 k-points, spin-polarised, light settings) on 4 vCPUs (AMD EPYC), summing to 8.3 min.", "r²SCAN single point, 20 runs (8 atoms, spin-polarised): from 9 s (504 k-points, light settings) to 30 s (500 k-points, light settings) on 16 vCPUs (AMD EPYC), summing to 4.6 min.", "r²SCAN relaxation, 6 runs (spin-polarised): from 16 s (8 atoms, 462 k-points, 7 steps) to 51 s (4 atoms, 4,992 k-points, 8 steps) on 16 vCPUs (AMD EPYC), summing to 2.8 min.", "r²SCAN single point with band energies (4 atoms, 4,992 k-points, bands at 750 k-points, spin-polarised): 32 s on 16 vCPUs (AMD EPYC).", "Together these used 2.7 vCPU-hours."]}}